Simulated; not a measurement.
{"fragment": "N2", "formula": "N2", "face": "Al₃Sc(111)", "about": "Part of a network of reactions for the thermal atomic layer deposition of Al3Sc on itself. The slab was cut from the crystal at rev-vdW-DF2's lattice (a = 4.094 Å), and is 7.3 Å thick, with its lowest 50% of atoms held and Al and Sc outermost. In rev-vdW-DF2 it had the lowest surface energy of 9 endings of 5 low-index faces that aren't polar, each in its smallest cell, at chemical potentials midway between those of the film's equilibria with its two neighbouring solids. In rev-vdW-DF2's tests of this slab with Cl, CO and an adatom, a finer k-mesh than the energies' moved an energy of adsorption by up to 0.03 eV (2.3%), a wider cell (where the site was the same) by 0.04 eV (2.8%), and more held layers by 0.11 eV (7.6%), where the percentages are of those energies' mean size.", "method": "Plane-wave PAW DFT. rev-vdW-DF2 made the structures and vibrations, from starts that learned potentials proposed, and r²SCAN+rVV10, optB88-vdW and RPBE are single points on those structures. optB88-vdW is close kin to rev-vdW-DF2, so their agreement shows little, and RPBE has no dispersion, so it binds large fragments too weakly. A star marks what is adsorbed. Each fragment is alone in its cell on a clean face, where a film that grows is crowded and rough. Energies are electronic, with no zero-point energy unless they say so. The slab is Al48Sc16, with its lowest 32 atoms held, in a cell of 1.16 nm² by 22.5 Å, with a dipole correction. Its k-mesh is 2×2 shifted for structures and 3×3 shifted for energies, which are extrapolated from a Gaussian smearing of 0.2 eV. Each energy had a search for lower electronic states. rev-vdW-DF2's also tested for a magnet, and the other methods have spin only where it found one. Free molecules and solids were relaxed in rev-vdW-DF2 too, in cells and meshes of their own, and each method has one cutoff for them and the slab. Atoms count as bonded within 1.22 times the sum of their covalent radii plus 0.1 Å, and hollows of different stacking aren't told apart. Wavenumbers are with the slab held still, so by the reduced mass the stretch of a bond to one of its atoms is too low, by up to about half where that atom is much the lighter.", "search": "The learned potential PET-MAD relaxed 40 starts, which were made by docking it at random sites. It then tried 16 changes to the lowest. Another learned potential relaxed 48 more starts. DFT relaxed 4 of the proposed structures. Its state came from none of those searches' starts, but from a second search or a saddle's descent.", "known_errors": ["Against 9 binding energies of H, O and small molecules on Ru, Rh and Ir, derived from measurements, the mean absolute error was 0.33 eV (29% of the mean size) in rev-vdW-DF2, 0.49 (43%) in r²SCAN+rVV10, 0.33 (29%) in optB88-vdW and 0.29 (25%) in RPBE. In rev-vdW-DF2, all of them were too strong. RPBE's error is mostly that of NH₃ and two alkanes, which it binds too weakly or not at all. In rev-vdW-DF2, 7 differences between them of over 0.2 eV (0.61 on average) were 25% off, and 100% had the right sign. So rev-vdW-DF2 missed our pass mark (0.2 eV and 25%, with differences under 50% off and 85% right in sign). Trends between faces are barely tested. No measured case had a halogen, a precursor or a large ligand, or was on Mo or a compound.", "A random 75 early fragments were searched again, about three times as hard and from another seed. In rev-vdW-DF2 that found a state over 0.1 eV lower (3% of a mean formation energy) in 6 of them, by at most 0.8 eV. The larger ones among them had had about 50 to 65 starts on PET-MAD, where later ones have 112."], "adsorption_energy_eV": {"reaction": "N2(g) → N2*", "rev-vdW-DF2": -0.91, "r²SCAN+rVV10": -0.94, "optB88-vdW": -1.06, "RPBE": 0.44, "range": "1.50 eV, 179% of their mean size (0.15 eV without RPBE)", "signs": "differ, but only by RPBE's"}, "formation_energy_eV": {"reaction": "2 NH3(g) → N2* + 3 H2(g)", "rev-vdW-DF2": 0.77, "r²SCAN+rVV10": 1.05, "optB88-vdW": 0.49, "RPBE": 2.05, "range": "1.56 eV, 143% of their mean size (0.56 eV without RPBE)", "signs": "agree"}, "desorption": {"about": "Whole, by detailed balance with an ideal gas, assuming that every collision sticks with no barrier, on 15 sites a nm². It may react sooner. The adsorbate's atoms vibrate harmonically on a rigid slab, with imaginary modes and those under 50 cm⁻¹ raised to that, which understates the entropy of what is loosely bound.", "°C": [200, 300, 400], "rev-vdW-DF2_zero_point_change_on_adsorbing_eV": 0.06, "free_energy_of_adsorption_at_10_Pa_eV": {"rev-vdW-DF2": [0.33, 0.59, 0.84], "r²SCAN+rVV10": [0.3, 0.56, 0.82], "optB88-vdW": [0.18, 0.44, 0.7]}, "log10_rate_constant_per_s": {"rev-vdW-DF2": [7.7, 9.3, 10.4], "r²SCAN+rVV10": [7.4, 9.1, 10.2], "optB88-vdW": [6.1, 8.0, 9.3], "range": [1.6, 1.3, 1.1]}, "unbound_at_this_structure_or_too_weakly_bound_for_a_rate_in": ["RPBE"]}, "in_rev-vdW-DF2": {"bonded": "N to 2 Al and 2 Sc (×2)", "bonds_to_the_slab_Å": {"N1–Al(s)": [1.91, 1.92], "N1–Sc(s)": [2.08, 2.15], "N2–Al(s)": [1.89, 1.89], "N2–Sc(s)": [2.25, 2.28]}, "own_bonds_Å": {"N1–N2": 1.45}, "bader_charge_e": -3.18, "bader_charges_e": {"N1": -1.59, "N2": -1.59}, "work_function_eV": {"clean": 4.43, "with_it": 4.32}, "d_band_centre_of_the_bonded_atoms_when_clean_eV": 1.94, "largest_move_of_a_slab_atom_Å": 0.34, "wavenumbers_cm-1": "332 390 531 557 682 875", "poses_and_their_eV_above_it_on_the_structures_mesh": [["N to 2 Al and 2 Sc (×2)", 0.0], ["N to 2 Al and 2 Sc (×2)", 0.15], ["N to 1 Sc", 0.24], ["N to 2 Al and 1 Sc (×2)", 0.65]], "structure_Å": "N1 0.00 0.00 -1.67; N2 0.01 -0.84 -0.49; Sc(s) 0.01 -2.00 -2.45; Al(s) 1.63 0.55 -2.51; Al(s) -1.64 0.54 -2.50; Sc(s) 0.01 1.38 -0.12; Al(s) -1.71 -1.31 0.15; Al(s) 1.73 -1.31 0.14"}, "run_times": ["a search for a fragment's poses with the learned potential PET-MAD (66 atoms): 208 s on 16 vCPUs (AMD EPYC).", "relaxations with a learned potential, and not DFT (66 atoms): 6 s on one shared H100.", "rev-vdW-DF2 relaxation of a slab, 5 runs (64 to 66 atoms): 17 to 61 s each on 16 vCPUs (AMD EPYC, Intel Xeon).", "rev-vdW-DF2 single point on a slab, with a search for lower electronic states, 3 runs (64 to 66 atoms): 12 to 197 s each on 16 vCPUs (AMD EPYC).", "r²SCAN+rVV10 single point on a slab, with a search for lower electronic states, 2 runs (64 to 66 atoms): 69 to 94 s each on 16 vCPUs (AMD EPYC).", "optB88-vdW single point on a slab, with a search for lower electronic states, 2 runs (64 to 66 atoms): 29 to 42 s each on 16 vCPUs (AMD EPYC).", "RPBE single point on a slab, with a search for lower electronic states, 2 runs (64 to 66 atoms): 25 to 29 s each on 16 vCPUs (AMD EPYC).", "rev-vdW-DF2 force constants of an adsorbate by finite differences in the DFT code (66 atoms): 146 s on 16 vCPUs (AMD EPYC)."]}